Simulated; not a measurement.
{"step": "Ti(NH2)I3* → Ti(NH2)I2* + I*", "face": "TiN(100)", "about": "Part of a network of reactions for the thermal atomic layer deposition of TiN on itself. The slab was cut from the crystal at rev-vdW-DF2's lattice (a = 4.230 Å), and is 6.4 Å thick, with its lowest 50% of atoms held and N and Ti outermost. In rev-vdW-DF2 it had the lowest surface energy of 6 endings with the film's own formula, of 6 low-index faces that aren't polar, each in its smallest cell. In rev-vdW-DF2's tests of this slab with Cl, CO and an adatom, a finer k-mesh than the energies' moved an energy of adsorption by up to 0.03 eV (1.4%), a wider cell (where the site was the same) by 0.010 eV (0.5%), and more held layers by 0.12 eV (6.2%), where the percentages are of those energies' mean size. Its low work function can bring the program's warning of density in the vacuum, but 7.5 Å more vacuum moved the energies of NH₃, NH₂ and Br by under 0.001 eV (0.1% of their binding). Vibrations are taken on a rigid slab, so by the reduced mass the stretch of a bond to one of its N, other than H's, can be a quarter or more too low.", "method": "Plane-wave PAW DFT in our DFT code. rev-vdW-DF2 made the structures and vibrations, from starts that learned potentials proposed, and r²SCAN+rVV10, optB88-vdW and RPBE are single points on those structures. optB88-vdW is close kin to rev-vdW-DF2, so their agreement shows little, and RPBE has no dispersion, so it binds large fragments too weakly. A star marks what is adsorbed. Each fragment is alone in its cell on a clean face, where a film that grows is crowded and rough. Energies are electronic, with no zero-point energy unless they say so. The slab is Ti48N48, with its lowest 48 atoms held, in a cell of 1.07 nm² by 22.5 Å, with a dipole correction. Its k-mesh is 2×2 shifted for structures and 3×3 for energies, which are extrapolated from a Gaussian smearing of 0.2 eV. Each energy had a search for lower electronic states. rev-vdW-DF2's also tested for a magnet, and the other methods have spin only where it found one. Wavenumbers are with the slab held still, so by the reduced mass the stretch of a bond to one of its atoms is too low, by up to about half where that atom is much the lighter. Reactants and products are each at their lowest found, and apart, from runs that aren't among those timed here. Atoms count as bonded within 1.22 times the sum of their covalent radii plus 0.1 Å, and hollows of different stacking aren't told apart.", "search": "The learned potential PET-MAD began 18 scans and 40 guesses with the bonds half made, and refined the lowest, which it also tried at 24 other places. Another learned potential climbed from 32 copies of the lowest tops. DFT tried 1 of the lowest paths, and a lower one may exist. Moves between sites and conformers are taken to be faster than the step. One calculator jumped between all these structures, which is the likely cause of any warning on its trajectory's energy.", "known_errors": ["Against 15 barriers of small molecules on Ru, Rh, Ir and NiAl, derived from measurements (three are those of functionals that match molecular beams, one of them RPBE), the mean absolute error was 0.41 eV (46% of the mean size) in rev-vdW-DF2, 0.50 (55%) in r²SCAN+rVV10, 0.35 (39%) in optB88-vdW and 0.16 (18%) in RPBE. On average rev-vdW-DF2 put the 7 from the gas 0.56 eV (77%) too low, the 5 splittings on the surface 0.29 eV (31%) too low and the 3 recombinations 0.28 eV (22%) too high. In rev-vdW-DF2, 29 differences between them of over 0.2 eV (0.87 on average) were 58% off, and 86% had the right sign. So rev-vdW-DF2 missed our pass mark (0.2 eV and 25%, with differences under 50% off and 85% right in sign). RPBE met it. Trends between faces are barely tested. No measured case had a halogen, a precursor or a large ligand, or was on Mo or a silicide.", "In all 26 whole reactions that were checked against tabulated enthalpies (of metal halides, carbonyls and RuO₄), all four methods put the way from the gaseous precursor to the film too far uphill, by a mean 1.6 to 1.9 eV a molecule (47% to 57% of the mean size). Their spread doesn't show this error, and how it's shared among the steps is unknown.", "A random 162 steps were searched again on PET-MAD alone, about three times as hard and from another seed. In rev-vdW-DF2 its top was over 0.1 eV lower (about 14% of a typical barrier) in 24, and that much higher in 11. Only 10 of the lower ones were converged saddles that lead to the products, and those were at most 0.5 eV lower.", "As a test of the program alone, VASP made r²SCAN+rVV10 single points on the same structures for 1099 steps of smaller fragments without spin. Its barriers differed from our DFT code's by a mean 0.004 eV (0.6% of their mean size), and by at most 0.03."], "outcome": "In DFT a rough band between a minimum of the reactants and one of the products showed no saddle above both, so the top is the highest minimum on it.", "top_above_the_reactants_eV": {"rev-vdW-DF2": 0.68, "r²SCAN+rVV10": 0.61, "optB88-vdW": 0.65, "RPBE": 0.52, "range": "0.16 eV, 26% of their mean size (0.07 eV without RPBE)"}, "reaction_energy_eV": {"rev-vdW-DF2": 0.68, "r²SCAN+rVV10": 0.59, "optB88-vdW": 0.65, "RPBE": 0.37, "range": "0.31 eV, 54% of their mean size (0.09 eV without RPBE)", "signs": "agree"}, "rates": {"about": "By transition-state theory, at kT/h over the highest in free energy of the top and the two sides, with no tunnelling, diffusion or count of equivalent paths. Where two fragments meet, a constant is per site, and is to be multiplied by both coverages. The adsorbate's atoms vibrate harmonically on a rigid slab, with imaginary modes and those under 50 cm⁻¹ raised to that, which understates the entropy of what is loosely bound.", "°C": [200, 300, 400], "forward": {"rev-vdW-DF2_zero_point_change_to_the_top_eV": -0.02, "rev-vdW-DF2_prefactor_over_the_top_at_300_°C_per_s": "4.9e+13", "log10_rate_constant_per_s": {"rev-vdW-DF2": [6.5, 7.9, 8.8], "r²SCAN+rVV10": [7.3, 8.5, 9.4], "optB88-vdW": [6.9, 8.2, 9.1], "RPBE": [8.2, 9.2, 10.0], "range": [1.7, 1.3, 1.2], "range_without_RPBE": [0.8, 0.6, 0.6]}}, "backward": {"rev-vdW-DF2_zero_point_change_to_the_top_eV": 0.0, "rev-vdW-DF2_prefactor_over_the_top_at_300_°C_per_s": "8.1e+12", "log10_rate_constant_per_s": {"rev-vdW-DF2": [12.8, 12.8, 12.9], "r²SCAN+rVV10": [12.7, 12.8, 12.8], "optB88-vdW": [12.8, 12.9, 13.0], "RPBE": [11.2, 11.6, 11.8], "range": [1.6, 1.3, 1.2], "range_without_RPBE": [0.1, 0.1, 0.2]}}}, "in_rev-vdW-DF2": {"apart": {"Ti(NH2)I3*": "Ti to 1 N and 4 Ti; I to 1 Ti (×3); N to 1 Ti", "Ti(NH2)I2*": "Ti to 1 N and 4 Ti; I to 1 Ti (×2); N to 1 Ti", "I*": "I to 1 Ti"}, "along_the_path": {"before": {"eV_against_the_top_on_the_structures_mesh": -0.68, "parting_Ti1–I2_Å": 2.76, "bonded": "Ti to 1 N and 4 Ti; I to 1 Ti (×3); N to 1 Ti"}, "top": {"eV_against_the_top_on_the_structures_mesh": 0.0, "parting_Ti1–I2_Å": 4.66, "bonded": "Ti to 1 N and 4 Ti; I to 1 Ti (×3); N to 1 Ti"}, "after": {"eV_against_the_top_on_the_structures_mesh": 0.0, "parting_Ti1–I2_Å": 4.66, "bonded": "Ti to 1 N and 4 Ti; I to 1 Ti (×3); N to 1 Ti"}}, "at_the_top": {"bonds_to_the_slab_Å": {"Ti1–N(s)": [1.94], "Ti1–Ti(s)": [2.86, 2.92, 3.08, 3.23], "I2–Ti(s)": [2.84], "I3–Ti(s)": [3.05], "I4–Ti(s)": [2.97], "N5–Ti(s)": [2.21]}, "own_bonds_Å": {"Ti1–I3": 2.69, "Ti1–I4": 2.68, "Ti1–N5": 2.01, "N5–H6": 1.02, "N5–H7": 1.03}, "bader_charge_e": -0.73, "bader_charges_e": {"Ti1": 1.53, "I2": -0.61, "I3": -0.57, "I4": -0.53, "N5": -1.29, "H6": 0.36, "H7": 0.38}, "work_function_eV": {"clean": 3.17, "with_it": 4.45}, "d_band_centre_of_the_bonded_atoms_when_clean_eV": 0.79, "moment_of_the_cell_μB": 0.48, "largest_move_of_a_slab_atom_Å": 0.17, "wavenumbers_cm-1": "22 28 37 39 49 68 75 88 101 169 192 236 293 342 541 549 626 706 1465 3231 3401", "structure_Å": "Ti1 0.00 0.00 2.00; I2 -3.71 -2.70 2.80; I3 -1.20 2.21 2.95; I4 2.50 0.42 2.89; N5 -0.03 -2.00 2.19; H6 0.70 -2.42 2.76; H7 -0.94 -2.42 2.45; Ti(s) -2.39 -0.40 -0.13; Ti(s) -0.67 2.19 -0.06; Ti(s) 1.95 0.47 -0.03; Ti(s) 0.20 -2.11 0.00; N(s) -0.21 0.05 0.08; Ti(s) -3.96 -2.88 -0.02"}}, "run_times": ["a search for a fragment's poses with the learned potential PET-MAD (103 atoms): 328 s on 16 vCPUs (AMD EPYC).", "a search for a step's saddles with the learned potential PET-MAD (103 atoms): 770 s on 16 vCPUs (Intel Xeon).", "rev-vdW-DF2 search for a saddle and its ends in our DFT code, with the learned potential PET-MAD choosing the steps, 2 runs (103 atoms): 452 to 3,059 s each on 16 vCPUs (Intel Xeon).", "rev-vdW-DF2 relaxation of a slab in our DFT code (96 atoms): 72 s on 16 vCPUs (Intel Xeon).", "rev-vdW-DF2 single point on a slab in our DFT code, with a search for lower electronic states, 3 runs (96 to 103 atoms): 50 to 549 s each on 16 vCPUs (AMD EPYC, Intel Xeon).", "r²SCAN+rVV10 single point on a slab in our DFT code, with a search for lower electronic states (96 atoms): 131 s on 16 vCPUs (AMD EPYC).", "optB88-vdW single point on a slab in our DFT code, with a search for lower electronic states (96 atoms): 105 s on 16 vCPUs (Intel Xeon).", "RPBE single point on a slab in our DFT code, with a search for lower electronic states (96 atoms): 47 s on 16 vCPUs (Intel Xeon).", "searches for saddles and their ends with a learned potential, and not DFT (103 atoms): 12 s on one shared H100.", "r²SCAN+rVV10 single point on a slab in our DFT code, with a search for lower electronic states (103 atoms): 620 s on 32 vCPUs (Intel Xeon).", "optB88-vdW single point on a slab in our DFT code, with a search for lower electronic states (103 atoms): 552 s on 32 vCPUs (Intel Xeon).", "RPBE single point on a slab in our DFT code, with a search for lower electronic states (103 atoms): 182 s on 32 vCPUs (Intel Xeon).", "rev-vdW-DF2 force constants of an adsorbate by finite differences in our DFT code, 2 runs (103 atoms): 460 to 688 s each on 16 vCPUs (AMD EPYC, Intel Xeon)."]}